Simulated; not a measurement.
{"formula": "K5HCl4", "space_group": "Immm", "property": "effective masses", "method": {"name": "r²SCAN+rVV10 without spin–orbit coupling or phonons, as the bare bands' conductivity masses, averaged over each edge's carriers at 300 K", "program": "The DFT code and BoltzTraP2 26.3.1", "known_error": "We have no test on bands as narrow as its holes', whose masses depend strongly on the functional, and whose real carriers often hop as small polarons, while in our tests the electrons' masses of 12 semiconductors were 8% off HSE06's."}, "notes": ["A carrier's mass is the harmonic mean over directions.", "The distance to the next band is the least at one k-point, among the states within 0.1 eV of the edge.", "Values are capped at 50 mₑ. A heavier mass is only rough, and the interpolation's noise can make it far too light.", "Coordinates of k are in the reciprocal axes of the conventional cell.", "The remaining notes are on the crystal's structure and ground state.", "The gap in r²SCAN+rVV10 is typically 20 to 30% too narrow, by our tests."], "structure": {"cell": {"a": 4.328, "b": 6.181, "c": 21.748}, "sites": [["K", "2a", 0, 0, 0], ["K", "4i", 0, 0, 0.202], ["K", "4i", 0, 0, 0.4089], ["H", "2d", 0.5, 0, 0.5], ["Cl", "4j", 0.5, 0, 0.0997], ["Cl", "4j", 0.5, 0, 0.3045]], "relaxed_in": "r²SCAN+rVV10", "starting_structure": "a calculated one from the Alexandria database"}, "values": {"electron_mass_mₑ": 0.71, "electron_masses_by_direction_mₑ": {"along a": 0.56, "along b": 0.56, "along c": 1.6}, "electron_density_of_states_mass_mₑ": 0.77, "effective_density_of_conduction_states_at_300_K_per_cm3": 1.7e+19, "conduction_bottom_at": "zone-boundary point k = (0, 0, 1)", "distance_to_the_next_conduction_band_eV": 0.69, "hole_mass_mₑ": 5.2, "hole_masses_by_direction_mₑ": {"along a": 3.1, "along b": 3.8, "along c": "over 50"}, "hole_density_of_states_mass_mₑ": 5.4, "effective_density_of_valence_states_at_300_K_per_cm3": 3.2e+20, "valence_top_at": "zone-boundary point k = (0.5, 0.5, 0)", "distance_to_the_next_valence_band_eV": 2.18}, "ground_state": {"method": "r²SCAN+rVV10", "program": "dft", "energy_above_hull_meV_per_atom": 11, "magnetic_order": "none"}, "notes_on_the_results": {"notes": ["Holes, whose edge lies at the zone-boundary point k = (0.5, 0.5, 0): 3.14 mₑ along a, 3.81 along b and over 100000 along c, with a harmonic mean of 5.16. Their density-of-states mass, with all bands and valleys, is 5.40 mₑ. At the edge's own wavevector, the next band lies 2.37 eV lower. Among the states within 0.1 eV of the edge, that vertical distance falls to about 2.18 eV."]}, "run_times": {"this_property": ["r²SCAN+rVV10 single point with band energies, 5 runs (10 atoms, 36 k-points): from 7 s to 20 s (both of those: bands at 320 k-points) on 16 vCPUs (Intel Xeon), summing to 57 s.", "r²SCAN+rVV10 single point with band energies (10 atoms, 36 k-points, bands at 1 k-point): 7 s on 4 vCPUs (Intel Xeon).", "BoltzTraP2, band interpolation and Boltzmann transport (10 atoms, 2 bands, 260 irreducible k-points): 4 s on 4 vCPUs (AMD EPYC).", "Together these used 16 vCPU-minutes."]}}